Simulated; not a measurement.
{"formula": "Ga2SbAs", "space_group": "I-42d", "property": "point defect", "of": {"defect": "O on Sb's site"}, "method": {"name": "r²SCAN+rVV10 supercell at one k-point, searched from several starting structures in PBEsol, corrected for its size, and set against HSE06's band edges", "program": "VASP 6.6.1, with our DFT code for the band edges and the permittivity, and pydefect 0.10.1 for the correction", "known_error": "Twenty donors' levels were 0.15 eV from measured ones on average, but the seven deeper than 0.1 eV were 0.4 off and the worst 1.4; formation energies were 0.5 eV off for Schottky and Frenkel pairs, nearly all in halides, and a like calculation of neutral oxygen vacancies was 0.8 eV off."}, "notes": ["Charges from +1 to −3 were calculated, in a supercell of 48 atoms whose images lie 11.0 Å apart. There, at one mean-value k-point, away from Γ, VASP relaxed 18 defect structures with PBEsol, and then, with r²SCAN+rVV10, the best at each charge that the defect held. A relaxation stops, often at its first step in the second functional, once it is predicted to gain under 4 meV more in the first or 8 meV in the second, and that gain is counted. One that runs out of steps may have up to 50 meV left. The size correction (after Kumagai and Oba) uses a static permittivity of 15.0 to 15.2 by axis.", "O₂ is taken as no richer than at 1000 K and 1 bar, and all else is at 0 K.", "The remaining notes are on the crystal's structure and ground state.", "Without spin–orbit coupling, a narrow gap in r²SCAN+rVV10 of a compound of Sb, Te, Hg or Tl can be too wide as well as too narrow.", "With spin–orbit coupling a gap in r²SCAN+rVV10 is usually too narrow, so it needn't be nearer the real one than the gap without."], "caution": "Some of these results are doubtful; see the notes after them.", "structure": {"cell": {"a": 5.88, "c": 11.717}, "sites": [["Ga", "8d", 0.2749, 0.25, 0.125], ["Sb", "4a", 0, 0, 0], ["As", "4b", 0, 0, 0.5]], "relaxed_in": "r²SCAN+rVV10", "starting_structure": "a calculated one from the Alexandria database"}, "values": {"host_band_gap_eV": 1.07, "stable_charges": [0, -1], "further_charges_may_be_stable": true, "transition_levels": [{"charges": "0/-1", "above_valence_band_eV": 0.07, "below_conduction_band_eV": 1.0}], "formation_energy_with_fermi_level_at_valence_band_top_eV": {"0": 2.95, "-1": 3.01, "-2": 4.3, "-3": 5.74}, "formation_energy_with_fermi_level_in_mid_gap_eV": 2.48, "growth_for_these_energies": {"favours_the_defect": "most", "chemical_potentials_from_elements_at_0_K_eV": {"O": -3.59, "Sb": -0.41}, "in_equilibrium_with": ["the phases into which the crystal would decompose, in its place", "solid GaAs from the Materials Project", "solid GaO from our own calculations"]}, "unpaired_electrons": {"0": 1, "-1": 0}}, "ground_state": {"method": "r²SCAN+rVV10", "program": "our DFT code", "energy_above_hull_meV_per_atom": 17, "magnetic_order": "none"}, "notes_on_the_results": {"notes": ["Aligned by the mean electrostatic potential, HSE06's valence-band top lies 0.14 eV below r²SCAN+rVV10's, and its conduction-band bottom 0.25 eV above r²SCAN+rVV10's, whose gap is 0.68 eV with the supercell's settings. These values leave out spin–orbit coupling, which narrows the ground state's gap by 0.15 eV. Unless it is said below, a deep level stays put while those edges move, so its depth changes by that edge's shift.", "At a charge of 0, with one unpaired electron and 38% of the atoms' spin on four Ga, it has 4 Ga at 2.16 to 2.20 Å, where Sb had 4 Ga at 2.63 Å. At a charge of −1, it has 3 Ga at 1.96 to 2.02 Å, where Sb had 4 Ga at 2.63 Å (of which 1 Ga is now 3.27 Å away), and lies 0.8 Å off the site, and one Ga atom has moved 1.5 Å towards the defect's site.", "At a charge of −3 it or the atoms near it can rearrange, but the best such structure that was found misses being stable by 0.59 eV where it comes nearest: it has 3 Ga at 1.91 to 2.10 Å, where Sb had 4 Ga at 2.63 Å (of which 1 Ga is now 3.15 Å away), and lies 1.1 Å off the site, and one Ga atom has moved 1.4 Å towards the defect's site.", "These energies put the crystal 17 meV per atom above its competing phases of other formulas, which is within the functional's error, so it is taken as level with them, which narrows the chemical potentials' range or fixes them.", "These further numbers aren't settled. A state at a charge of +1 isn't counted, since a carrier is too loosely held for this method to be trusted on its energy. If it is counted, then by r²SCAN+rVV10's own states, at +1, 0, −1, −2 and −3, (+1/−1) lies 0.07 eV above the valence-band top. A carrier in a wide orbital is counted from its band edge there, and moves with it from r²SCAN to HSE06. The energy of so spread a hole depends on the cell. At its one k-point, the perfect crystal's highest filled level lies 0.23 eV below the valence-band top.", "By a count of its electrons it could be a donor, but no run at a positive charge gave a state that is counted. r²SCAN's valence band lies above HSE06's, and may cover a donor level. So any level near that band may be wrong, and a positive charge may be stable.", "The size correction reaches 1.5 eV, so the energy at a charge of −3 is less sure. Only the nearest neighbours are listed, so longer bonds may be left out."]}, "run_times": {"this_property": ["Our DFT code, r²SCAN single point, 2 runs (8 atoms): 12 s (200 k-points) and 13 s (75 k-points) on 4 vCPUs.", "Our DFT code, r²SCAN single point with band energies, 3 runs (8 atoms): from 8 s (5×5×5 k-mesh, bands at 4 k-points) to 15 s (147 k-points, bands at 3 k-points) on 4 vCPUs (Intel Xeon), summing to 37 s.", "Our DFT code, HSE06 single point with band energies (8 atoms, 75 k-points, bands at 2 k-points): 61 s on 16 vCPUs (AMD EPYC).", "Our DFT code, r²SCAN DFPT Γ-point phonons, permittivity and Born charges with their ground state (8 atoms, 200 k-points, further k-points of its own for the field's response): 78 s on 16 vCPUs (AMD EPYC).", "pydefect, finite-size charge corrections, 19 runs: 2 to 4 s each on 4 vCPUs, summing to 45 s.", "Its runs, timed or not, include those on the perfect crystal, and any on an element, but not those behind its hull of competing phases."]}}